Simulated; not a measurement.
{"formula": "Tl3Pu2ZrTe6", "space_group": "C2/m", "property": "Bader charges", "method": {"name": "r²SCAN+rVV10, with Bader's analysis of the density", "program": "our DFT code", "known_error": "In our tests on over 100 crystals, our DFT code's and VASP's mean charges of an element differed by 0.01 e in the median, and by about 0.3 e at most, in perchlorates, where our DFT code's match a calculation with all the electrons."}, "notes": ["A Bader charge is not an oxidation state: in a salt it's usually smaller, and in an alloy it also counts how the atoms share the space.", "Our own script averages the atoms' charges, and gives any maximum of the density on a bond between two like atoms of a non-metal or metalloid to those atoms.", "The values leave out spin–orbit coupling.", "The remaining notes are on the crystal's structure and ground state.", "A partly filled 5f shell has several states in r²SCAN, and a calculation can end in one that is up to 0.1 eV per atom above the lowest, with another gap and another ranking of the magnetic orders. In our tests, r²SCAN's volumes for metals with moments on plutonium ran from 6% too small to 10% too large.", "The ground state's moments on plutonium are the spins alone, without the orbital moments that spin–orbit coupling brings. The real moments on plutonium, and their order, may be quite different, and in many such metals they vanish.", "r²SCAN+rVV10 can choose the wrong magnetic order, or give one to a crystal that really has none."], "caution": "The crystal's structure or ground state is in some doubt; see the notes after the results.", "structure": {"cell": {"a": 7.592, "b": 13.257, "c": 8.478, "beta": 107.7}, "sites": [["Tl", "2a", 0, 0, 0], ["Tl", "4g", 0, 0.3268, 0], ["Pu", "4h", 0, 0.1642, 0.5], ["Zr", "2d", 0, 0.5, 0.5], ["Te", "4i", 0.26, 0, 0.722], ["Te", "8j", 0.2279, 0.343, 0.714]], "relaxed_in": "r²SCAN+rVV10", "starting_structure": "a calculated one from the Alexandria database"}, "values": {"mean_charges_e": {"Tl": 0.49, "Pu": 1.5, "Zr": 1.74, "Te": -1.03}, "mean_basin_volumes_Å3": {"Tl": 31.7, "Pu": 23.7, "Zr": 16.3, "Te": 41.2}}, "ground_state": {"method": "r²SCAN+rVV10", "program": "our DFT code", "energy_above_hull_meV_per_atom": 12, "magnetic_order": "ferromagnetic", "kind_of_order_is_decided_in_this_method": false}, "notes_on_the_results": {"notes": ["The remaining notes are on the crystal's structure and ground state.", "The magnetic order is undecided, since an order that lay near or below parallel spins in rougher runs has no final run on this structure.", "A distortion to a lower symmetry strains the crystal by up to 1.1% and shifts atoms by up to 0.02 Å, which is averaged out in the structure that is given.", "In r²SCAN+rVV10, a gap as narrow as this crystal's is often half the real one, or less."]}, "run_times": {"this_property": ["Our DFT code, r²SCAN+rVV10 single point with Bader charges, with its SCF unconverged (24 atoms, 120 k-points, spin-polarised): 27 min on 16 vCPUs (Intel Xeon).", "Our DFT code, r²SCAN+rVV10 single point with Bader charges (24 atoms, 120 k-points, spin-polarised): 32 min on 32 vCPUs (Intel Xeon).", "Together these used 25 vCPU-hours."]}}